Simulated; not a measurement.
{"formula": "Sr3SnAs4", "space_group": "Pnma", "property": "point defect", "of": {"defect": "Si on As's site", "site": ["As", "8d", 0.1304, 0.5327, 0.9603]}, "method": {"name": "HSE06 supercell at one k-point, with the atoms held where r²SCAN+rVV10 left them after a search in PBEsol, and corrected for its size", "program": "VASP 6.6.1, with our DFT code for the band gap and the permittivities, our DFT code for the step to the valence-band top, and pydefect 0.10.1 for the correction", "known_error": "Only two deep acceptors' levels were checked, which were 0.06 and 0.13 eV deeper than measured. Any check of this hybrid's levels against measurement, here or in the notes, used r²SCAN's step from the supercell's highest filled level to the valence-band top. None was repeated with the hybrid's own step, which is used here. That step is calculated in our DFT code, and is taken to be the same in VASP."}, "notes": ["Only the nearest neighbours are listed, so longer bonds may be left out."], "caution": "Some of these results are doubtful; see the notes after them.", "structure": {"cell": {"a": 8.546, "b": 10.811, "c": 9.982}, "sites": [["Sr", "4c", 0.156, 0.25, 0.0903], ["Sr", "8d", 0.0514, 0.5536, 0.3102], ["Sn", "4c", 0.265, 0.25, 0.5425], ["As", "4c", 0.0205, 0.25, 0.3897], ["As", "4c", 0.1849, 0.25, 0.7879], ["As", "8d", 0.1304, 0.5327, 0.9603]], "relaxed_in": "r²SCAN+rVV10", "starting_structure": "a calculated one from the Alexandria database"}, "values": {"host_band_gap_eV": 1.15, "stable_charges": [1, 0, -1], "transition_levels": [{"charges": "+1/0", "above_valence_band_eV": 0.1, "below_conduction_band_eV": 1.04}, {"charges": "0/-1", "above_valence_band_eV": 0.29, "below_conduction_band_eV": 0.85}]}, "ground_state": {"method": "r²SCAN+rVV10", "program": "our DFT code", "energy_above_hull_meV_per_atom": 83, "magnetic_order": "none"}, "notes_on_the_results": {"notes": ["Charges from +1 to −1 were calculated, in a supercell of 64 atoms whose images lie 13.1 Å apart. There, at one mean-value k-point, away from Γ, VASP relaxed eleven defect structures with PBEsol, and then, with r²SCAN+rVV10, the best at each charge that the defect held. A relaxation stops, often at its first step in the second functional, once it is predicted to gain under 4 meV more in the first or 8 meV in the second, and that gain is counted. One that runs out of steps may have up to 50 meV left. The size correction (after Kumagai and Oba) uses a static permittivity of 19 to 29 by axis. Of three sites it is on the one that is lowest at a charge of −1, by 0.77 and 0.86 eV in PBEsol. Its other charges were started only there, and on another site its levels may differ.", "VASP then ran HSE06 on three of the defect's structures and on the perfect cell, with the atoms held. Those are the states that were stable in r²SCAN or might become so, and the hybrid hasn't tested any other charge. The valence-band top is the perfect cell's highest level, moved by HSE06's own step from its k-point to the true top, and the gap of 1.1 eV is HSE06's by our DFT code. These values leave out spin–orbit coupling, which hardly changes the ground state's gap. The step from the perfect cell's highest filled level to the valence-band top is 0.43 eV, by two HSE06 runs in our DFT code on r²SCAN+rVV10's structures: the perfect supercell at its one k-point, and the crystal's own cell on a k-mesh. Having only one k-point shifts that level, usually downwards through the exact exchange, and counting the step from it cancels that error.", "As the Fermi level rises through the gap, the defect's charge goes from +1 to 0, then −1. (+1/0) lies 0.10 eV above the valence-band top and 1.04 eV below the conduction-band bottom. (0/−1) lies 0.29 eV above the valence-band top and 0.85 eV below the conduction-band bottom.", "Counting from the valence-band top, the study from r²SCAN+rVV10's energies, in the same gap, has (+1/0) at 0.10 eV; (0/−1) at 0.30 eV.", "At a charge of −1, it has 1 As at 2.42 Å and 1 Sn at 2.58 Å, where As had 1 As at 2.47 Å and 1 Sn at 2.64 Å. At a charge of 0, with one unpaired electron and 60% of the atoms' spin on one Si and one As, it has 1 As at 2.36 Å and 1 Sn at 2.63 Å, where As had 1 As at 2.47 Å and 1 Sn at 2.64 Å. At a charge of +1, it has 2 As at 2.34 to 2.60 Å and 1 Sn at 2.77 Å, where As had 1 As at 2.47 Å and 1 Sn at 2.64 Å, and lies 0.6 Å off the site.", "The charge 0 is stable by only 0.09 eV, which is within this method's error, so it may not be stable at all. The level (+1/0) lies so near the valence-band top that the charge +1 may not be stable.", "The remaining notes are on the crystal's structure and ground state.", "At its size, the gap in r²SCAN+rVV10 is typically 20 to 40% too narrow, by our tests, and can be under half the real one."]}, "run_times": {"this_property": ["Our DFT code, r²SCAN single point, 2 runs (32 atoms): 9 s (54 k-points) and 12 s (3×3×3 k-mesh) on 16 vCPUs (AMD EPYC).", "Our DFT code, r²SCAN single point with band energies, 4 runs (32 atoms, 36 k-points): from 17 s (bands at 4 k-points) to 43 s (bands at 22 k-points) on 16 vCPUs, summing to 2.0 min.", "Our DFT code, HSE06 single point with band energies (32 atoms, 8 k-points, bands at 5 k-points): 3.9 min on 32 vCPUs (AMD EPYC).", "Our DFT code, r²SCAN DFPT Γ-point phonons, permittivity and Born charges with their ground state (32 atoms, 36 k-points, 288-point k-mesh for the density and further k-points of its own for the field's response): 19 min on 32 vCPUs (Intel Xeon).", "pydefect, finite-size charge corrections, 12 runs: 1 to 4 s each on 4 vCPUs, summing to 25 s.", "Our DFT code, HSE06 single point of the perfect supercell for the step to the valence-band top (64 atoms, 1 k-point): 90 s on 16 vCPUs (Intel Xeon).", "Our DFT code, HSE06 single point with band edges for the step to the valence-band top (32 atoms, 27 k-points): 3.0 min on 16 vCPUs (Intel Xeon).", "Its runs, timed or not, include those on the perfect crystal, and the semilocal search for the defect's structures."]}}